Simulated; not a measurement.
{"formula": "AgBiF4", "space_group": "I4_1md", "property": "electric field gradients and quadrupole couplings", "method": {"name": "r²SCAN", "program": "dft", "known_error": "In our tests on 74 crystals, 83 quadrupole couplings of various elements lay typically 10% from the measured ones, and within 25% four times in five, though small ones can be far off."}, "notes": ["The gradients are for atoms at rest. Vzz is the tensor's principal value of largest size. A coupling is the size of eQVzz/h, for the isotope's tabulated quadrupole moment Q (Stone, IAEA, INDC(NDS)-0833, 2021, and for Bi arXiv:2503.19488). A site's number counts its element's sites in the structure's order. The gradients are calculated with harder PAW data than usual, which can change the gradients at elements other than Bi by about a tenth.", "Spin–orbit coupling is left out, which can move the gradients at and beside Bi. In our tests it moved some heavy elements' by next to nothing, and Bi's in Bi₂Se₃ by over half.", "The remaining notes are on the crystal's structure and ground state.", "r²SCAN puts Cu's and Ag's filled d levels too high, so such a compound's gap is typically 1 to 2 eV too narrow, and can close.", "With spin–orbit coupling a gap in r²SCAN is usually too narrow, so it needn't be nearer the real one than the gap without."], "caution": "Some of these results are doubtful; see the notes after them.", "structure": {"cell": {"a": 7.656, "c": 7.494}, "sites": [["Ag", "4a", 0, 0, 0], ["Bi", "4a", 0, 0, 0.4922], ["F", "8b", 0, 0.1878, 0.2765], ["F", "8b", 0, 0.2035, 0.7362]], "relaxed_in": "r²SCAN", "starting_structure": "a calculated one from the Alexandria database"}, "values": {"sites": {"Ag": {"Vzz_1e21_V_per_m2": 5.17, "asymmetry": 0.64}, "Bi": {"Vzz_1e21_V_per_m2": -15.4, "asymmetry": 0.21, "Vzz_axis": "along c", "isotope": "209Bi", "quadrupole_coupling_size_MHz": 157, "highest_NQR_line_MHz": 26.1}, "F1": {"Vzz_1e21_V_per_m2": 7.07, "asymmetry": 0.68}, "F2": {"Vzz_1e21_V_per_m2": -5.09, "asymmetry": 0.91}}}, "ground_state": {"method": "r²SCAN", "program": "dft", "energy_above_hull_meV_per_atom": 92, "magnetic_order": "none"}, "notes_on_the_results": {"notes": ["By Löwdin's projections, Bi's p orbital along the axis of Vzz holds 0.44 electrons, and the two across it 0.41 each on average. These counts move charge from anions to cations, so they compare only between sites with like neighbours, and to about 0.03 electron. In our tests an imbalance of under 0.2 electron followed the gradient poorly.", "Where the asymmetry is near 1, Vzz's sign and axis say little.", "The remaining notes are on the crystal's structure and ground state.", "Another structure of this formula, one from Alexandria in space group P4/mmm, lies 73 meV per atom below the crystal."]}, "run_times": {"this_property": ["r²SCAN single point with electric field gradients (12 atoms, 192 k-points, 800 eV cutoff): 35 s on 4 vCPUs (AMD EPYC).", "r²SCAN single point (12 atoms, 192 k-points): 18 s on 4 vCPUs (AMD EPYC).", "Together these used 3.5 vCPU-minutes."]}}